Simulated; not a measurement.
{"formula": "FeAm3O6", "space_group": "Cmc2_1", "property": "magnetic ground state among collinear orders", "method": {"name": "r²SCAN+U (U = 2.5 eV on Fe)", "program": "dft", "known_error": "On oxides and halides with a U in our tests, it told rightly whether a magnet has a net moment or is an antiferromagnet in 158 of 184, missed measured ordered moments by 0.3 μB on average, and gave an order to 10 of 11 that really have none."}, "notes": ["The moments are spins alone, and a site's is that within a sphere whose radius is about 0.4 of its atom's shortest bond.", "A label such as Am1 counts that element's sites, in the structure's order.", "The values with spin–orbit coupling rest on a further run, with no atom moved and the spins started along c. All the others leave it out.", "Nearly all the compounds of Am from which the hull is built are copies of like elements' compounds, so a missing competing phase is likelier than usual.", "A partly filled 5f shell has several states in r²SCAN, and a calculation can end in one that is up to 0.1 eV per atom above the lowest, with another gap and another ranking of the magnetic orders. In our tests against measurement, r²SCAN bound trivalent americium too weakly, by about 0.8 eV for each Am atom, and tetravalent by 0.4. So it can make americium divalent where it really isn't.", "The moments on americium are the spins alone, without the orbital moment. In trivalent americium, the usual kind, the orbital moment cancels the spin, so americium may really have no moment.", "The fillings of the 5f orbitals in these states weren't compared, so some of the difference between them may not be a coupling of the spins.", "r²SCAN puts the filled 5f levels of americium too high and the empty ones too low, so the real gap may be much wider than r²SCAN's, as it was by 1.5 to 2 eV in our tests of three dioxides.", "With spin–orbit coupling a gap in r²SCAN+U is usually too narrow, so it needn't be nearer the real one than the gap without."], "caution": "Some of these results are doubtful; see the notes after them.", "structure": {"cell": {"a": 9.094, "b": 11.468, "c": 5.546}, "sites": [["Fe", "4a", 0, 0.1908, 0], ["Am", "4a", 0, 0.3927, 0.4244], ["Am", "8b", 0.192, 0.1064, 0.4621], ["O", "4a", 0, 0.0403, 0.1435], ["O", "4a", 0, 0.2148, 0.6627], ["O", "8b", 0.1542, 0.264, 0.1798], ["O", "8b", 0.1597, 0.4841, 0.6938]], "relaxed_in": "r²SCAN+U (U = 2.5 eV on Fe)", "starting_structure": "a guess, made by putting other elements into another crystal's structure, with its cell estimated from like compounds, by learned potentials and a fit to DFT's volumes"}, "values": {"magnetic_order": "ferrimagnetic", "kind_of_order_is_decided_in_this_method": true, "net_moment_μB_per_formula_unit": 13.0, "magnetisation_T": 1.05, "site_moments_μB": {"Fe": -3.66, "Am1": 5.36, "Am2": 5.3, "O1": -0.2, "O2": -0.17, "O3": -0.2, "O4": -0.07}, "with_spin_orbit": {"sizes_of_spin_moments_μB": {"Fe": 3.64, "Am": 5.14, "O": {"from": 0.07, "to": 0.2}}, "net_spin_moment_μB_per_formula_unit": 12.54}, "without_it_on_the_same_k_points": {"sizes_of_spin_moments_μB": {"Fe": 3.66, "Am": 5.32, "O": {"from": 0.07, "to": 0.2}}, "net_spin_moment_μB_per_formula_unit": 13.0}, "list_of_orders": [{"order": "the ground state's order (spins opposed in all of the Am2–Fe pairs at 3.29 Å, all of the Am1–Fe pairs at 3.34 Å, all of the Am2–Fe pairs at 3.65 Å, none of the Am2–Am2 pairs at 3.71 Å, all of the Am1–Fe pairs at 3.96 Å, none of the Am2–Am2 pairs at 4.47 Å and none at 5.11 Å)", "energy_meV_per_magnetic_atom": -78}, {"order": "spins opposed in all of the Am2–Fe pairs at 3.29 Å, all of the Am1–Fe pairs at 3.34 Å, all of the Am2–Fe pairs at 3.65 Å, all of the Am2–Am2 pairs at 3.71 Å, all of the Am1–Fe pairs at 3.96 Å, none of the Am2–Am2 pairs at 4.47 Å and all at 5.11 Å", "energy_meV_per_magnetic_atom": -64}, {"order": "spins opposed in all of the Am2–Fe pairs at 3.29 Å, half of the Am1–Fe pairs at 3.34 Å, all of the Am2–Fe pairs at 3.65 Å, none of the Am2–Am2 pairs at 3.71 Å, half of the Am1–Fe pairs at 3.96 Å, none of the Am2–Am2 pairs at 4.47 Å and none at 5.11 Å", "energy_meV_per_magnetic_atom": -62}, {"order": "parallel spins", "energy_meV_per_magnetic_atom": 0}]}, "ground_state": {"method": "r²SCAN+U", "program": "dft", "energy_above_hull_meV_per_atom": 7}, "notes_on_the_results": {"notes": ["By their coarse meshes of k-points, the list's energies can be several meV off.", "The lowest calculated mixture of competing phases rests on the fitted energy of Fe, with which that metal's compounds are usually off by 0.1 eV for each of its atoms, and seldom by over 0.3. Alloys and other metal-rich compounds of Fe are left out in r²SCAN+U, and one of them might lower the mixture.", "Spins are opposed in all of the Am2–Fe pairs at 3.25 Å and in all of the Am1–Fe pairs at 3.30 Å. The pairs that O bridges at over 140° are Am–O–Am at 5.08 Å (154°), all parallel.", "This is the lowest state found from 56 collinear starts. The list's distances and energies, per Fe or Am atom, are from rougher runs with fewer k-points, on the structure relaxed from parallel spins. With the two compared states relaxed and with the full k-points, this state lies 90 meV per Fe or Am atom below parallel spins. The list leaves out further states, from −60 up.", "The electrons with a U may settle in several states, and this is the lowest that a search found in this cell."]}}